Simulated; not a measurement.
{"step": "CH3C(CH3)NCCH3* → CH3C(CH2)NCCH3* + H*", "face": "θ-CuAl₂(101)", "about": "Part of a network of reactions for the thermal atomic layer deposition of CuAl2 on itself. The slab was cut from the crystal at rev-vdW-DF2's lattice (a = 6.044, c = 4.870 Å), and is 6.3 Å thick, with its lowest 42% of atoms held and Al and Cu outermost. In rev-vdW-DF2 its surface energy is 20% above that of the lowest face that was tried, (001), at chemical potentials midway between those of the film's equilibria with its two neighbouring solids. In rev-vdW-DF2's tests of this slab with Cl, CO and an adatom, a finer k-mesh than the energies' moved an energy of adsorption by up to 0.03 eV (2.5%), a wider cell (where the site was the same) by 0.01 eV (1.1%), and more held layers by 0.11 eV (10.4%), where the percentages are of those energies' mean size. By rev-vdW-DF2's static energies this ending would take up more Al even at the film's Al-poor limit, so a lone fragment here binds to a face that would probably be partly covered. The film is taken to be this form of the crystal, though it may grow in another, or be amorphous.", "method": "Plane-wave PAW DFT in our DFT code. rev-vdW-DF2 made the structures and vibrations, from starts that learned potentials proposed, and r²SCAN+rVV10, optB88-vdW and RPBE are single points on those structures. optB88-vdW is close kin to rev-vdW-DF2, so their agreement shows little, and RPBE has no dispersion, so it binds large fragments too weakly. A star marks what is adsorbed. Each fragment is alone in its cell on a clean face, where a film that grows is crowded and rough. Energies are electronic, with no zero-point energy unless they say so. The slab is Al48Cu24, with its lowest 30 atoms held, in a cell of 1.41 nm² by 25 Å, with a dipole correction. Its k-mesh is 2×2 shifted for structures and 3×3 shifted for energies, which are extrapolated from a Gaussian smearing of 0.2 eV. Each energy had a search for lower electronic states. rev-vdW-DF2's also tested for a magnet, and the other methods have spin only where it found one. Wavenumbers are with the slab held still, so by the reduced mass the stretch of a bond to one of its atoms is too low, by up to about half where that atom is much the lighter. Reactants and products are each at their lowest found, and apart, from runs that aren't among those timed here. Atoms count as bonded within 1.22 times the sum of their covalent radii plus 0.1 Å, and hollows of different stacking aren't told apart.", "search": "The learned potential PET-MAD began 18 scans and 40 guesses with the bonds half made, and refined the lowest, which it also tried at 24 other places. Another learned potential climbed from 32 copies of the lowest tops. DFT tried 4 of the lowest paths, and a lower one may exist. Moves between sites and conformers are taken to be faster than the step. One calculator jumped between all these structures, which is the likely cause of any warning on its trajectory's energy.", "known_errors": ["Against 15 barriers of small molecules on Ru, Rh, Ir and NiAl, derived from measurements (three are those of functionals that match molecular beams, one of them RPBE), the mean absolute error was 0.41 eV (46% of the mean size) in rev-vdW-DF2, 0.50 (55%) in r²SCAN+rVV10, 0.35 (39%) in optB88-vdW and 0.16 (18%) in RPBE. On average rev-vdW-DF2 put the 7 from the gas 0.56 eV (77%) too low, the 5 splittings on the surface 0.29 eV (31%) too low and the 3 recombinations 0.28 eV (22%) too high. In rev-vdW-DF2, 29 differences between them of over 0.2 eV (0.87 on average) were 58% off, and 86% had the right sign. So rev-vdW-DF2 missed our pass mark (0.2 eV and 25%, with differences under 50% off and 85% right in sign). RPBE met it. Trends between faces are barely tested. No measured case had a halogen, a precursor or a large ligand, or was on Mo or a silicide.", "A random 162 steps were searched again on PET-MAD alone, about three times as hard and from another seed. In rev-vdW-DF2 its top was over 0.1 eV lower (about 14% of a typical barrier) in 24, and that much higher in 11. Only 10 of the lower ones were converged saddles that lead to the products, and those were at most 0.5 eV lower.", "As a test of the program alone, VASP made r²SCAN+rVV10 single points on the same structures for 1099 steps of smaller fragments without spin. Its barriers differed from our DFT code's by a mean 0.004 eV (0.6% of their mean size), and by at most 0.03."], "outcome": "The top is a saddle that was converged on DFT's forces, with a negative curvature along its mode. DFT relaxations from its two sides gave the structures before and after it. Those could stop at 0.05 eV/Å, so either may be a shelf and no true minimum.", "top_above_the_reactants_eV": {"rev-vdW-DF2": 0.89, "r²SCAN+rVV10": 0.82, "optB88-vdW": 0.93, "RPBE": 0.99, "range": "0.17 eV, 19% of their mean size (0.11 eV without RPBE)"}, "reaction_energy_eV": {"rev-vdW-DF2": 0.06, "r²SCAN+rVV10": -0.23, "optB88-vdW": 0.11, "RPBE": 0.3, "range": "0.53 eV, 303% of their mean size (0.34 eV without RPBE)", "signs": "differ"}, "rates": {"about": "By transition-state theory, at kT/h over the highest in free energy of the top and the two sides, with no tunnelling, diffusion or count of equivalent paths. Where two fragments meet, a constant is per site, and is to be multiplied by both coverages. The adsorbate's atoms vibrate harmonically on a rigid slab, with imaginary modes and those under 50 cm⁻¹ raised to that, which understates the entropy of what is loosely bound.", "°C": [200, 300, 400], "forward": {"rev-vdW-DF2_zero_point_change_to_the_top_eV": -0.18, "rev-vdW-DF2_prefactor_over_the_top_at_300_°C_per_s": "3.6e+12", "log10_rate_constant_per_s": {"rev-vdW-DF2": [5.0, 6.3, 7.3], "r²SCAN+rVV10": [5.7, 6.9, 7.8], "optB88-vdW": [4.5, 6.0, 7.0], "RPBE": [3.9, 5.5, 6.6], "range": [1.8, 1.4, 1.2], "range_without_RPBE": [1.2, 0.9, 0.8]}}, "backward": {"rev-vdW-DF2_zero_point_change_to_the_top_eV": -0.05, "rev-vdW-DF2_prefactor_over_the_top_at_300_°C_per_s": "3.3e+13", "log10_rate_constant_per_s": {"rev-vdW-DF2": [5.2, 6.7, 7.8], "r²SCAN+rVV10": [2.8, 4.7, 6.1], "optB88-vdW": [5.2, 6.7, 7.8], "RPBE": [6.6, 7.8, 8.7], "range": [3.8, 3.1, 2.6], "range_without_RPBE": [2.4, 2.0, 1.7]}}}, "in_rev-vdW-DF2": {"apart": {"CH3C(CH3)NCCH3*": "C to 1 Al and 1 Cu; N to 1 Al", "CH3C(CH2)NCCH3*": "C to 1 Al; N to 1 Al; C to 1 Al and 1 Cu", "H*": "H to 1 Al and 1 Cu"}, "along_the_path": {"before": {"eV_against_the_top_on_the_structures_mesh": -0.79, "parting_C12–H13_Å": 1.1, "bonded": "C to 1 Al and 1 Cu; N to 1 Al"}, "top": {"eV_against_the_top_on_the_structures_mesh": 0.0, "parting_C12–H13_Å": 1.62, "bonded": "C to 1 Al and 1 Cu; N to 1 Al; H to 1 Cu"}, "after": {"eV_against_the_top_on_the_structures_mesh": -0.59, "parting_C12–H13_Å": 4.33, "bonded": "C to 1 Al and 1 Cu; N to 1 Al; H to 1 Al and 1 Cu"}}, "at_the_top": {"bonds_to_the_slab_Å": {"C5–Al(s)": [2.05], "C5–Cu(s)": [2.25], "N6–Al(s)": [1.94], "H13–Cu(s)": [1.68]}, "own_bonds_Å": {"C1–C5": 1.5, "C5–N6": 1.37, "N6–C7": 1.39, "C7–C8": 1.5, "C7–C12": 1.39}, "bader_charge_e": -1.22, "bader_charges_e": {"C1": 0.01, "C5": -0.19, "N6": -1.41, "C7": 0.38, "C8": 0.03, "C12": -0.07}, "work_function_eV": {"clean": 4.6, "with_it": 3.97}, "d_band_centre_of_the_bonded_atoms_when_clean_eV": -3.3, "largest_move_of_a_slab_atom_Å": 0.31, "wavenumbers_cm-1": "791i 54 86 130 133 193 210 218 272 276 296 348 430 452 519 551 696 808 846 888 918 943 986 1005 1018 1079 1100 1238 1288 1337 1352 1377 1409 1415 1425 1442 1509 2905 2923 2965 2979 2997 3014 3034 3119", "structure_Å": "C1 0.00 0.00 2.47; H2 0.49 0.83 3.01; H3 -0.70 -0.50 3.16; H4 0.79 -0.71 2.19; C5 -0.72 0.49 1.24; N6 -1.92 1.13 1.41; C7 -2.39 1.76 2.55; C8 -1.45 2.58 3.38; H9 -1.01 2.00 4.22; H10 -1.99 3.42 3.82; H11 -0.62 2.96 2.77; C12 -3.77 1.91 2.64; H13 -4.07 2.65 1.23; H14 -4.18 2.56 3.42; H15 -4.43 1.11 2.31; Al(s) 0.32 0.80 -0.50; Cu(s) -1.54 -0.96 -0.27; Al(s) -2.89 1.47 -0.23; Cu(s) -4.64 3.12 -0.28"}}, "run_times": ["a search for a fragment's poses with the learned potential PET-MAD (87 atoms): 992 s on 16 vCPUs (Intel Xeon).", "a search for a step's saddles with the learned potential PET-MAD (87 atoms): 884 s on 16 vCPUs (Intel Xeon).", "rev-vdW-DF2 search for a saddle and its ends in our DFT code, with the learned potential PET-MAD choosing the steps, 2 runs (87 atoms): 662 to 1,079 s each on 16 vCPUs (AMD EPYC).", "rev-vdW-DF2 relaxation of a slab in our DFT code (72 atoms): 53 s on 16 vCPUs (Intel Xeon).", "rev-vdW-DF2 single point on a slab in our DFT code, with a search for lower electronic states, 3 runs (72 to 87 atoms): 18 to 517 s each on 16 vCPUs (AMD EPYC, Intel Xeon).", "r²SCAN+rVV10 single point on a slab in our DFT code, with a search for lower electronic states, 2 runs (72 to 87 atoms): 113 to 322 s each on 16 vCPUs (AMD EPYC, Intel Xeon).", "optB88-vdW single point on a slab in our DFT code, with a search for lower electronic states, 2 runs (72 to 87 atoms): 32 to 66 s each on 16 vCPUs (Intel Xeon).", "RPBE single point on a slab in our DFT code, with a search for lower electronic states, 2 runs (72 to 87 atoms): 27 to 137 s each on 16 vCPUs (AMD EPYC, Intel Xeon).", "searches for saddles and their ends with a learned potential, and not DFT (87 atoms): 28 s on one shared H100.", "rev-vdW-DF2 force constants of an adsorbate by finite differences in our DFT code, 3 runs (87 atoms): 491 to 1,010 s each on 16 vCPUs (Intel Xeon)."]}